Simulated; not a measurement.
{"formula": "Cu3N", "space_group": "Pm-3m", "property": "the electronic and static permittivities, Born charges and optical vibrations at Γ", "method": {"name": "the dielectric response, starting from the crystal as relaxed in r²SCAN+D4", "program": "our DFT code", "run_in": "r²SCAN+D4", "as_run": ["Our DFT code calculated the response to a field by perturbation theory in r²SCAN, and the vibrations at Γ from displacements in r²SCAN+D4, for the relaxed crystal."], "by_quantity": ["birefringence: r²SCAN, of the electrons alone, at long wavelengths; in size", "electronic permittivity: r²SCAN", "refractive index: r²SCAN, of the electrons alone, at long wavelengths"], "in_general": "Perturbation theory gives the electronic permittivity and, except in most magnets, the Born charges. Where it can't take the ground state's functional, another stands in. Harmonic vibrations give the ions' part. Against measurements, r²SCAN's electronic permittivity was typically 5% off (HSE06's 2%), at worst 31% high or 66% low, and the top frequency 3%. Across 120 crystals, r²SCAN's static permittivity was typically 4% off below 20, and 21% above. Our DFT code gives the electrons' response and force constants. A repeat uses VASP. Our own scripts take slopes where runs give only forces or Berry phases, impose symmetry and sum rules, find the modes, and apply Gonze and Lee's formulas.", "caveats": ["In our tests r²SCAN's ε∞ was 7% above measurement in GaAs, but 29% in Cu₂O, whose band edge has d states."]}, "notes": ["Our DFT code calculated the response to a field by perturbation theory in r²SCAN, and the vibrations at Γ from displacements in r²SCAN+D4, for the relaxed crystal."], "caution": "Some of these results are doubtful; see the notes after them.", "values": {"electronic_permittivity": "12.9 (in r²SCAN)", "static_permittivity": 13.3, "refractive_index": "3.591 (in r²SCAN)", "birefringence": "0 (in r²SCAN)", "lowest_optical_vibration_at_Γ_in_cm⁻¹": 93, "highest_vibration_at_Γ_without_the_longitudinal_shift_in_cm⁻¹": 680, "highest_vibration_at_Γ_with_the_longitudinal_shift_in_cm⁻¹": 689}, "structure": {"cell": {"a": 3.774}, "sites": [["Cu", "3c", 0, 0.5, 0.5], ["N", "1b", 0.5, 0.5, 0.5]], "relaxed_in": "r²SCAN+D4", "starting_structure": "a measured one from the Crystallography Open Database"}, "notes_on_the_results": {"notes": ["Electronic permittivity ε∞, with the ions held: 12.90. Well below the gap and above the vibrations, the mean gives a refractive index of 3.591. In r²SCAN, whose gaps are usually too narrow, the least direct gap is only 0.78 eV, so the index and the figures that follow from it may be too large. In our tests r²SCAN's ε∞ was 7% above measurement in GaAs, but 29% in Cu₂O, whose band edge has d states.", "Born charges in e, as means over directions: Cu +0.47 (principal values −0.04, −0.04 and +1.49), N −1.41.", "Static permittivity, with the ions free and the cell held: 13.3. Of the 0.35 that the ions add to the mean, 0.35 comes from the vibration at 680 cm⁻¹ (kinetic energy 82% N and 18% Cu). The polar vibrations' mean frequency, weighted by what each adds and taken over inverse squares, is 680 cm⁻¹. That leaves out those under 680 cm⁻¹, which together add only 0.01.", "Optical vibrations at Γ, without the longitudinal shift, in cm⁻¹: 93 (×3), 159* (×3), 680* (×3). Those marked * are infrared-active. The lowest one's kinetic energy is 100% Cu, and the highest one's 82% N and 18% Cu. With the field that a long polar wave brings, the highest frequency in any direction is 689 cm⁻¹."], "on_the_method": {"caveats": ["In r²SCAN, whose gaps are usually too narrow, the least direct gap is only 0.78 eV, so the index and the figures that follow from it may be too large."]}}, "run_times": {"this_calculation": ["Our DFT code, r²SCAN+D4 finite-difference Γ-point phonons with their ground state (4 atoms, 686 k-points): 15 s on 4 vCPUs (AMD EPYC).", "Our DFT code, r²SCAN DFPT permittivity and Born charges with their ground state (4 atoms, 686 k-points, 2,000-point k-mesh for the density and further k-points of its own for the field's response): 20 s on 4 vCPUs (AMD EPYC).", "Together these used 2.3 vCPU-minutes."]}}